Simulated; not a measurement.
{"formula": "CsAgUTe3", "space_group": "Cmcm", "property": "surface energy and band edges", "of": {"face": "(0 1 1)", "termination": "Ag, with Te at 0.97 Å beneath it as cut"}, "method": {"name": "r²SCAN+rVV10 on a slab", "program": "dft"}, "notes": ["The cut isn't flat, but goes round some atoms.", "The cut breaks 6.7 Cs–Te (3.87 to 3.97 Å), 2.2 Ag–Te (2.77 Å) and 2.2 U–Te (3.07 Å) bonds per nm², for the two new faces together.", "The slab is bare and stoichiometric. A learned potential (PET-OMat) chose its cut and starting positions, from which r²SCAN+rVV10 relaxed it.", "The values leave out spin–orbit coupling.", "The remaining notes are on the crystal's structure and ground state.", "A partly filled 5f shell has several states in r²SCAN, and a calculation can end in one that is up to 0.1 eV per atom above the lowest, with another gap and another ranking of the magnetic orders.", "The ground state's moments on uranium are the spins alone, without the orbital moments that spin–orbit coupling brings. The real moments on uranium, and their order, may be quite different, or they may vanish.", "With moments on an open 5f shell, the gap in r²SCAN+rVV10 was typically one to two thirds of HSE06's in our tests, both without spin–orbit coupling, which may narrow them.", "With spin–orbit coupling a gap in r²SCAN+rVV10 is usually too narrow, so it needn't be nearer the real one than the gap without.", "r²SCAN+rVV10 can choose the wrong magnetic order, or give one to a crystal that really has none."], "caution": "Some of these results are doubtful; see the notes after them.", "values": {"surface_energy_J_per_m2": null, "ionisation_energy_eV": null, "electron_affinity_eV": null}, "structure": {"cell": {"a": 4.455, "b": 16.588, "c": 11.584}, "sites": [["Cs", "4c", 0, 0.2522, 0.25], ["Ag", "4c", 0, 0.5405, 0.25], ["U", "4a", 0, 0, 0], ["Te", "4c", 0, 0.938, 0.25], ["Te", "8f", 0, 0.3738, 0.5452]], "relaxed_in": "r²SCAN+rVV10", "starting_structure": "a calculated one from the Open Quantum Materials Database", "slab": {"atoms": 72, "thickness_A": 14.2, "surface_cell": {"a": 8.91, "b": 20.72, "gamma": 102.4}}}, "ground_state": {"method": "r²SCAN+rVV10", "program": "dft", "energy_above_hull_meV_per_atom": 0, "magnetic_order": "antiferromagnetic"}, "notes_on_the_results": {"notes": ["More than 3.5 Å below the face, neighbouring atoms move 0.5 Å against each other as the slab relaxes, so it may no longer be a piece of this crystal. So its figures are unreliable, and none is given as a value.", "The remaining notes are on the crystal's structure and ground state.", "The ground state's band edges weren't searched for again with spin–orbit coupling, so its gap with that may be too wide."], "on_the_method": {"known_error": "None applies, since it gives no value."}}, "run_times": {"this_property": ["The learned potential PET-OMat, first guess at the structure, which DFT may not use (24 atoms): 12 s on 4 vCPUs (AMD EPYC).", "The learned potential PET-OMat, screening and relaxations of candidate slabs, 5 runs: from 64 s (at most 96 atoms, 1 face) to 5.8 min (at most 96 atoms, 13 faces) on 16 vCPUs (AMD EPYC), summing to 14 min.", "r²SCAN+rVV10 relaxation in a fixed cell, 3 runs (6 k-points, spin-polarised, cell with vacuum): from 4.2 min (48 atoms, 5 steps) to 12 min (72 atoms, 5 steps) on 16 vCPUs (AMD EPYC), summing to 22 min.", "r²SCAN+rVV10 relaxation in a fixed cell, 3 runs (72 atoms, spin-polarised, cell with vacuum): from 10 min (3 k-points, 6 steps) to 29 min (10 k-points, 4 steps) on 32 vCPUs, summing to 52 min.", "r²SCAN+rVV10 single point, 9 runs (spin-polarised): from 53 s (24 atoms, 40 k-points) to 29 min (72 atoms, 21 k-points, cell with vacuum) on 16 vCPUs (AMD EPYC), summing to 73 min.", "r²SCAN+rVV10 single point, 6 runs (spin-polarised): from 13 min (24 atoms, 357 k-points) to 79 min (120 atoms, 21 k-points, cell with vacuum) on 32 vCPUs, summing to 3.7 h.", "r²SCAN+rVV10 single point with band energies, 3 runs (spin-polarised): from 32 s (24 atoms, 8 k-points, bands at 1 k-point) to 18 min (72 atoms, 12 k-points, bands at 14 k-points, cell with vacuum) on 16 vCPUs (AMD EPYC), summing to 19 min.", "HSE06 single point with band energies, 2 runs (24 atoms, 8 k-points, bands at 1 k-point, spin-polarised): 27 to 39 min each on 32 vCPUs (AMD EPYC).", "PBEsol+U single point, 2 runs (24 atoms, 4 k-points, spin-polarised): 45 s to 6.2 min each on 4 vCPUs (AMD EPYC).", "PBEsol+U search for the lowest filling of the orbitals (24 atoms, 4 k-points, spin-polarised, light settings): 9.8 min on 4 vCPUs (AMD EPYC).", "HSE06 single point, with its SCF unconverged, 2 runs (48 atoms, 4 k-points, spin-polarised, cell with vacuum): 17 to 50 min each on 32 vCPUs.", "Together these used 253 vCPU-hours.", "These runs were for 5 cuts of its faces together."]}}